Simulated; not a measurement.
{"material": "amorphous SiO₂/largely crystalline HfO₂ with an oxide layer of 50% Be and 50% Ga", "family": "dipole layers between amorphous silica and largely crystalline hafnia", "design": {"dopant": "Be", "codopant": "Ga", "share": 50}, "added_cations_1e14_per_cm2": {"Be": 3.63, "Ga": 3.63}, "method": "Learned potentials made this structure. NEP89 quenched the two films, and PET-MAD relaxed them, and then, with every mass set to 25 u, melted the middle of the stack at 5000 K, held it at 3200 K for 4.5 ps, cooled it to 1400 K in 9 ps and then to 100 K, and relaxed it. r²SCAN at 500 eV (PAW, Γ point, dipole correction) then relaxed it for up to 12 steps, towards 0.12 eV/Å. Atoms tagged 0 stayed where the potentials put them, and those tagged 2 moved as one body. The undoped stacks' and crystalline oxides' values were calculated beforehand in the DFT code, with the same PAW files. A threshold shift is the vacuum step of a blank, which is the same stack with a layer of HfO₂, less this stack's.", "check_against_measurements": "This method missed its check: for six elements, differences between mean shifts were 0.32 V off, where 0.25 was allowed and predicting no change gives 0.44. That supports a large change's direction, and not its size. The other quantities are unchecked. No measured shift was compared for Be. No measured shift was compared for Ga.", "limits": "There is no silicon channel, gate metal or fixed charge, and the layer was put at the interface by hand. The potentials have no explicit long-range electrostatics. PET-MAD's energies favour large dipoles more than r²SCAN's do, so it probably exaggerates differences between layers. The slab's free faces can set its gap. The melt's height is fixed by an assumed volume for each oxide, which the added thickness mostly repeats.", "note": "This is one small glass. Its step scatters from glass to glass by 0.6 to 1.2 V, depending on the layer, so only the mean of many is a prediction. A state's shares are as the DFT code divides it among the atoms, and another division would give other shares.", "zero_of_the_shifts": "The blank only adds HfO₂ to HfO₂, which should shift nothing, yet its vacuum step lies 0.26 ± 0.05 V from that of the stack with no layer, for an unknown cause. So the zero of these shifts is unsure by about that much, and those from the blank were mostly more negative than the measured ones.", "threshold_shift_of_all_cells_V": {"mean": 0.03, "standard_error": 0.076, "cells": 126, "mean_from_the_stack_with_no_layer": 0.293}, "r2SCAN": {"vacuum_step_hafnia_less_silica_eV": -1.283, "slab_gap_eV": 4.403, "highest_filled_state_shares": {"O": 0.95, "Si": 0.0, "Hf": 0.05, "Ga": 0.0, "Be": 0.0}, "lowest_empty_state_shares": {"O": 0.44, "Si": 0.0, "Hf": 0.39, "Ga": 0.16, "Be": 0.0}, "threshold_shift_V": -0.64, "largest_force_left_eV_per_angstrom": 0.24, "dopants": {"Be": {"effective_coordination_number": 3.15, "oxygen_bond_angstrom": 1.573, "share_of_its_oxygens_on_Si": 0.31, "share_of_its_oxygens_on_Hf": 0.69}, "Ga": {"effective_coordination_number": 4.18, "oxygen_bond_angstrom": 1.89, "share_of_its_oxygens_on_Si": 0.25, "share_of_its_oxygens_on_Hf": 0.75}}, "Si_O_Si_bridges": 43, "oxygens_on_one_Si": 10, "O_O_bonds": 0}, "structure_from_the_learned_potentials": {"cell_angstrom": [10.5, 10.5, 28.0], "elements": "O O O O O Si O Si O O O O Si O Si O Si O Si O O O O Si O Si Si Si O Si O O O Si O Si Si O Si Si O O Si O O Si O Si O O O O O O O Si Si O O O O Si O O O O O O Si O O Si O O O O Hf O Hf Hf Hf Hf O O O O O O O Hf O O O O O O Hf O Hf Hf O O O O O O Hf O O O O Hf O Hf O O O Hf O Hf O O O O Hf O O O O O Hf Hf Hf O O Hf Hf O O Hf O Hf Hf Hf O Ga O Ga O O Ga O Be Be O O Ga O O O Be Be", "tags": "111010001010100110011111111010010001111111010010001100111010000001000010112111222221212221211121221211112122112121212222221122122212111112112112111111111111111111", "positions_angstrom": [[4.395, 1.616, 10.487], [2.438, 7.527, 9.719], [5.898, 5.12, 11.397], [7.817, 4.798, 8.011], [1.21, 5.384, 11.042], [1.522, 1.25, 6.261], [5.402, 3.393, 7.754], [4.64, 0.647, 6.392], [6.85, 9.99, 12.304], [2.52, 8.545, 5.44], [3.961, 4.644, 9.766], [1.077, 5.396, 6.741], [4.465, 0.343, 9.494], [9.558, 6.74, 7.972], [8.636, 4.002, 6.855], [9.486, 1.382, 9.728], [2.051, 6.799, 11.11], [3.071, 0.876, 6.146], [10.462, 2.067, 8.614], [4.378, 9.04, 12.875], [1.23, 7.957, 11.897], [7.674, 6.603, 9.992], [6.111, 2.351, 12.407], [0.258, 4.166, 10.588], [10.216, 3.024, 11.781], [0.466, 9.333, 12.35], [5.614, 9.127, 11.782], [1.106, 8.886, 6.158], [7.945, 6.066, 12.73], [4.436, 5.568, 5.759], [0.708, 10.421, 5.698], [0.875, 3.076, 9.583], [4.964, 9.688, 5.758], [10.241, 6.297, 6.553], [1.336, 2.779, 5.655], [8.271, 10.087, 13.05], [4.3, 4.935, 11.316], [8.867, 1.046, 12.502], [4.567, 2.142, 12.032], [9.929, 1.363, 11.323], [3.46, 6.273, 11.765], [9.48, 4.869, 9.945], [2.011, 4.146, 6.287], [0.558, 0.185, 11.358], [1.316, 8.785, 7.784], [4.153, 4.334, 8.239], [4.246, 0.323, 17.229], [5.995, 3.208, 6.23], [0.04, 7.7, 5.775], [4.352, 5.691, 7.38], [9.374, 9.018, 12.468], [1.079, 9.853, 13.718], [7.597, 3.036, 6.124], [9.241, 5.176, 5.886], [2.967, 10.204, 9.352], [0.421, 4.261, 15.669], [6.996, 6.32, 11.463], [9.753, 3.099, 7.596], [6.067, 7.6, 11.719], [5.626, 4.54, 5.365], [3.855, 8.33, 7.679], [4.02, 8.399, 6.05], [4.667, 7.1, 5.314], [5.421, 1.825, 5.626], [1.115, 1.322, 7.806], [5.277, 9.683, 10.295], [2.792, 3.655, 7.64], [5.012, 0.698, 7.976], [2.661, 8.774, 8.702], [3.067, 4.83, 5.245], [3.874, 1.199, 13.178], [8.626, 5.834, 8.941], [0.792, 7.543, 16.81], [4.424, 5.503, 16.889], [2.352, 2.094, 22.753], [1.601, 5.009, 16.545], [4.273, 9.548, 18.71], [5.895, 0.449, 19.106], [7.602, 8.492, 22.326], [2.35, 5.905, 21.231], [0.602, 8.493, 22.329], [0.602, 3.241, 22.328], [7.602, 7.019, 20.938], [5.889, 3.219, 18.795], [0.601, 9.743, 20.744], [2.33, 10.486, 18.992], [0.602, 1.77, 20.939], [5.853, 7.347, 22.752], [0.602, 4.493, 20.746], [5.858, 7.012, 17.436], [9.35, 9.786, 22.7], [8.74, 7.401, 15.147], [2.366, 5.554, 19.064], [5.996, 8.423, 18.903], [9.351, 2.094, 22.752], [2.803, 1.203, 15.332], [4.102, 8.492, 22.33], [7.601, 1.769, 20.938], [5.879, 1.787, 17.321], [5.851, 5.905, 21.23], [7.63, 0.541, 17.2], [0.522, 0.518, 17.274], [5.828, 5.703, 19.077], [3.842, 7.873, 17.681], [2.351, 7.345, 22.755], [9.298, 0.514, 19.166], [5.85, 0.656, 21.228], [9.351, 7.345, 22.754], [9.543, 8.596, 18.543], [7.46, 5.769, 17.036], [4.099, 4.491, 20.747], [9.287, 1.759, 17.511], [7.601, 9.742, 20.743], [2.601, 6.908, 16.389], [4.1, 9.742, 20.745], [3.148, 8.648, 15.194], [2.349, 9.787, 22.703], [2.351, 0.656, 21.229], [0.602, 7.02, 20.939], [9.352, 0.657, 21.227], [5.851, 2.096, 22.753], [5.851, 4.537, 22.705], [7.66, 2.997, 17.006], [9.402, 3.199, 18.901], [7.601, 3.241, 22.329], [4.102, 1.769, 20.94], [9.476, 5.736, 18.838], [4.101, 7.018, 20.942], [7.599, 4.492, 20.745], [2.348, 4.536, 22.706], [7.634, 4.358, 18.546], [9.352, 5.906, 21.23], [7.675, 9.628, 18.62], [2.164, 2.931, 18.782], [5.598, 1.902, 15.215], [2.454, 1.424, 17.341], [4.074, 4.292, 18.562], [9.351, 4.535, 22.702], [9.627, 5.22, 15.894], [7.845, 5.618, 14.69], [5.852, 9.787, 22.702], [0.74, 4.322, 18.606], [9.386, 7.057, 17.127], [4.102, 3.241, 22.33], [5.828, 7.11, 15.238], [0.405, 9.861, 18.768], [7.55, 8.381, 16.969], [6.598, 2.967, 14.035], [3.509, 6.136, 14.64], [8.354, 3.614, 14.013], [4.393, 7.706, 14.154], [0.313, 2.992, 16.729], [9.758, 3.407, 13.387], [4.164, 1.632, 14.679], [4.023, 2.818, 17.18], [8.046, 9.957, 14.615], [2.733, 10.195, 14.248], [3.836, 3.614, 12.124], [6.01, 4.643, 14.651], [0.505, 3.798, 14.156], [4.832, 5.479, 15.28], [7.962, 8.694, 15.44]]}, "structure_after_r2SCAN": {"cell_angstrom": [10.5, 10.5, 28.0], "elements": "O O O O O Si O Si O O O O Si O Si O Si O Si O O O O Si O Si Si Si O Si O O O Si O Si Si O Si Si O O Si O O Si O Si O O O O O O O Si Si O O O O Si O O O O O O Si O O Si O O O O Hf O Hf Hf Hf Hf O O O O O O O Hf O O O O O O Hf O Hf Hf O O O O O O Hf O O O O Hf O Hf O O O Hf O Hf O O O O Hf O O O O O Hf Hf Hf O O Hf Hf O O Hf O Hf Hf Hf O Ga O Ga O O Ga O Be Be O O Ga O O O Be Be", "tags": "111010001010100110011111111010010001111111010010001100111010000001000010112111222221212221211121221211112122112121212222221122122212111112112112111111111111111111", "positions_angstrom": [[4.606, 1.6, 10.455], [2.461, 7.509, 9.681], [5.992, 5.254, 11.367], [7.817, 4.798, 8.011], [1.249, 5.447, 11.005], [1.522, 1.25, 6.261], [5.402, 3.393, 7.754], [4.64, 0.647, 6.392], [7.186, 10.108, 11.894], [2.52, 8.545, 5.44], [4.018, 4.651, 9.769], [1.077, 5.396, 6.741], [4.529, 0.312, 9.481], [9.558, 6.74, 7.972], [8.636, 4.002, 6.855], [9.541, 1.406, 9.775], [2.127, 6.834, 11.103], [3.071, 0.876, 6.146], [10.462, 2.067, 8.614], [4.686, 9.256, 12.793], [1.403, 8.034, 11.906], [7.715, 6.681, 9.959], [6.451, 2.577, 12.212], [0.328, 4.222, 10.522], [10.41, 3.084, 11.747], [0.725, 9.454, 12.362], [5.872, 9.228, 11.652], [1.106, 8.886, 6.158], [8.205, 6.084, 12.624], [4.436, 5.568, 5.759], [0.708, 10.421, 5.698], [0.906, 3.129, 9.504], [4.964, 9.688, 5.758], [10.241, 6.297, 6.553], [1.336, 2.779, 5.655], [8.428, 10.151, 12.936], [4.408, 5.0, 11.296], [9.072, 1.139, 12.555], [4.904, 2.243, 11.931], [10.087, 1.432, 11.336], [3.531, 6.3, 11.732], [9.493, 4.878, 9.943], [2.011, 4.146, 6.287], [0.746, 0.292, 11.34], [1.316, 8.785, 7.784], [4.153, 4.334, 8.239], [4.829, 0.605, 17.035], [5.995, 3.208, 6.23], [0.04, 7.7, 5.775], [4.352, 5.691, 7.38], [9.642, 9.138, 12.51], [1.492, 9.998, 13.643], [7.597, 3.036, 6.124], [9.241, 5.176, 5.886], [3.016, 10.187, 9.39], [0.982, 4.499, 15.478], [7.146, 6.386, 11.47], [9.753, 3.099, 7.596], [6.293, 7.693, 11.882], [5.626, 4.54, 5.365], [3.855, 8.33, 7.679], [4.02, 8.399, 6.05], [4.667, 7.1, 5.314], [5.421, 1.825, 5.626], [1.115, 1.322, 7.806], [5.38, 9.605, 10.163], [2.792, 3.655, 7.64], [5.012, 0.698, 7.976], [2.661, 8.774, 8.702], [3.067, 4.83, 5.245], [4.357, 1.262, 13.102], [8.626, 5.834, 8.941], [1.334, 7.782, 16.635], [4.966, 5.761, 16.747], [2.945, 2.419, 22.552], [2.188, 5.256, 16.292], [4.85, 9.849, 18.523], [6.487, 0.758, 18.899], [8.194, 8.817, 22.125], [2.943, 6.23, 21.03], [1.194, 8.818, 22.128], [1.194, 3.566, 22.127], [8.195, 7.344, 20.737], [6.444, 3.509, 18.595], [1.194, 10.068, 20.543], [2.918, 10.809, 18.808], [1.195, 2.095, 20.737], [6.445, 7.672, 22.551], [1.195, 4.818, 20.544], [6.401, 7.296, 17.334], [9.942, 10.111, 22.498], [9.158, 7.551, 14.96], [2.932, 5.886, 18.835], [6.551, 8.732, 18.771], [9.943, 2.419, 22.551], [3.28, 1.352, 15.186], [4.695, 8.816, 22.128], [8.193, 2.094, 20.737], [6.457, 2.052, 17.138], [6.443, 6.23, 21.029], [8.228, 0.795, 16.975], [1.091, 0.783, 17.097], [6.43, 5.994, 18.911], [4.415, 8.15, 17.542], [2.944, 7.67, 22.553], [9.867, 0.818, 18.97], [6.443, 0.981, 21.027], [9.944, 7.67, 22.552], [10.117, 8.896, 18.335], [7.96, 5.981, 16.826], [4.692, 4.816, 20.546], [9.868, 2.037, 17.317], [8.194, 10.067, 20.541], [3.149, 7.174, 16.268], [4.692, 10.066, 20.544], [3.637, 8.842, 15.091], [2.942, 10.112, 22.501], [2.943, 0.981, 21.028], [1.194, 7.345, 20.738], [9.944, 0.982, 21.026], [6.444, 2.421, 22.552], [6.443, 4.862, 22.503], [8.227, 3.26, 16.837], [9.999, 3.496, 18.692], [8.194, 3.566, 22.128], [4.694, 2.094, 20.738], [10.022, 6.04, 18.634], [4.694, 7.343, 20.741], [8.192, 4.817, 20.544], [2.941, 4.861, 22.504], [8.204, 4.63, 18.362], [9.944, 6.231, 21.028], [8.251, 9.908, 18.417], [2.747, 3.269, 18.587], [6.102, 2.086, 15.035], [3.009, 1.702, 17.159], [4.613, 4.534, 18.385], [9.943, 4.86, 22.501], [10.182, 5.431, 15.774], [8.328, 5.737, 14.632], [6.444, 10.112, 22.5], [1.303, 4.645, 18.404], [9.916, 7.349, 16.902], [4.694, 3.566, 22.128], [6.518, 7.644, 15.122], [0.976, 10.141, 18.578], [8.091, 8.555, 16.88], [7.015, 3.174, 13.832], [4.128, 6.366, 14.512], [8.793, 3.739, 13.954], [4.989, 7.954, 14.091], [0.924, 3.228, 16.533], [10.172, 3.552, 13.312], [4.673, 1.724, 14.576], [4.586, 3.097, 16.961], [7.942, 9.91, 14.405], [3.2, 10.334, 14.051], [4.058, 3.645, 12.102], [6.444, 4.833, 14.578], [0.955, 4.021, 13.964], [5.196, 5.475, 15.195], [7.95, 8.583, 15.196]]}, "run_times": ["melt and quench of 2 cells with the learned potential PET-MAD, 64 runs (162 atoms): 2,162 to 5,181 s each on 4 vCPUs (AMD EPYC, Intel Xeon).", "r²SCAN relaxation, 127 runs (162 atoms): 99 to 544 s each on 16 vCPUs (AMD EPYC, Intel Xeon).", "HSE06 single point, 4 runs (162 atoms): 390 to 727 s each on 16 vCPUs (AMD EPYC, Intel Xeon)."]}